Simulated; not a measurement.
{"formula": "C9H8BrN3O", "space_group": "P-1", "property": "orbital make-up of the electronic states", "method": {"name": "r²SCAN+rVV10, with Löwdin's projections of the states", "program": "our DFT code", "known_error": "In our tests on 61 crystals, our DFT code and VASP agreed within 0.05 eV on a centre and 1 point on a share nine times in ten, but another choice of orbitals often changes a share by 10 to 60% of itself, and typically moves a centre by 0.1 eV, or by 0.3 for an early metal's d and 0.7 for a metal's p."}, "notes": ["Our DFT code projects the states on free atoms' orbitals, made orthogonal by Löwdin's method, and our own script averages over energy, so counts and shares are approximate.", "A shell's centre is the mean energy of the middle 80% of its filled states, over all its element's atoms, and its marks are the means around their 10% and 90% points. Its count includes its share of the bonds, so a formally empty shell has one too.", "What a shell has below the lowest energy that is counted, as in the 2s bands of N, O and F, is left out, so its count can be short.", "Energies are from the valence-band top, and states are counted down to −12 eV. A shell may have gaps between its marks, so its centre is a mean and needn't be a level. Weight in a distant band can pull a mark far out, and the centre too.", "The shares of the highest filled and the lowest empty state are means over any states that are degenerate with them. Those within 0.3 eV can differ, since a flatter band nearby can outweigh that state.", "The rest of the states lies in shells that aren't named, such as most elements' outer s, or in no orbital, as between the atoms.", "These states are calculated without spin–orbit coupling, which would split Br 4p.", "The remaining notes are on the crystal's structure and ground state.", "In a crystal of molecules, the gap in r²SCAN+rVV10 was typically 35 to 45% narrower than by G₀W₀ in our tests."], "values": {"filled_shells": {"C 2p": {"electrons_per_atom": 2.8, "centre_eV": -4.59, "lower_mark_eV": -9.0, "upper_mark_eV": -0.8}, "H 1s": {"electrons_per_atom": 0.7, "centre_eV": -5.21, "lower_mark_eV": -9.4, "upper_mark_eV": -2.3}, "O 2p": {"electrons_per_atom": 4.6, "centre_eV": -2.9, "lower_mark_eV": -6.5, "upper_mark_eV": -0.1}, "N 2p": {"electrons_per_atom": 3.1, "centre_eV": -4.7, "lower_mark_eV": -8.1, "upper_mark_eV": -0.3}, "Br 4p": {"electrons_per_atom": 5.0, "centre_eV": -1.8, "lower_mark_eV": -5.1, "upper_mark_eV": -0.2}}, "shares_within_0.3_eV_of_the_valence_band_top_percent": {"C 2p": 32, "O 2p": 31, "N 2p": 17, "Br 4p": 15, "H 1s": 2, "the rest": 2}, "shares_within_0.3_eV_of_the_conduction_band_bottom_percent": {"C 2p": 71, "O 2p": 18, "H 1s": 3, "Br 4p": 2, "N 2p": 2, "the rest": 4}, "shares_of_the_highest_filled_state_percent": {"C 2p": 49, "Br 4p": 30, "O 2p": 16, "N 2p": 3, "H 1s": 1, "the rest": 1}, "shares_of_the_lowest_empty_state_percent": {"C 2p": 69, "O 2p": 18, "H 1s": 4, "N 2p": 3, "Br 4p": 2, "the rest": 5}}, "structure": {"cell": {"a": 3.827, "b": 8.692, "c": 13.866, "alpha": 94.4, "beta": 96.48, "gamma": 96.09}, "sites": [["C", "2i", 0.0172, 0.3413, 0.234], ["C", "2i", 0.0013, 0.8085, 0.735], ["C", "2i", 0.0937, 0.0702, 0.2048], ["C", "2i", 0.1193, 0.3692, 0.1434], ["C", "2i", 0.1311, 0.8452, 0.6418], ["C", "2i", 0.201, 0.0967, 0.1149], ["C", "2i", 0.1946, 0.7142, 0.5701], ["C", "2i", 0.2081, 0.2458, 0.0848], ["C", "2i", 0.3258, 0.7775, 0.4804], ["H", "2i", 0.0492, 0.3658, 0.4492], ["H", "2i", 0.055, 0.563, 0.7206], ["H", "2i", 0.0795, 0.9544, 0.2291], ["H", "2i", 0.1244, 0.4841, 0.1182], ["H", "2i", 0.1345, 0.8454, 0.4439], ["H", "2i", 0.2763, 0.0027, 0.0687], ["H", "2i", 0.3862, 0.6446, 0.6053], ["H", "2i", 0.4281, 0.145, 0.5007], ["O", "2i", 0.1871, 0.9801, 0.6227], ["N", "2i", 0.3835, 0.6442, 0.4129], ["N", "2i", 0.3863, 0.3112, 0.7342], ["N", "2i", 0.5032, 0.6765, 0.3379], ["Br", "2i", 0.3327, 0.2797, 0.9593]], "relaxed_in": "r²SCAN+rVV10", "starting_structure": "a measured one from the Crystallography Open Database"}, "ground_state": {"method": "r²SCAN+rVV10", "program": "our DFT code", "energy_above_hull_meV_per_atom": 375, "magnetic_order": "none"}, "notes_on_the_results": {"notes": ["The remaining notes are on the crystal's structure and ground state.", "Its volume ends 5% smaller than in the measured structure from which it began. The calculation leaves out thermal and zero-point expansion."]}, "run_times": {"this_property": ["Our DFT code, r²SCAN+rVV10 single point with density of states (44 atoms, 63 k-points, 420-point k-mesh for the density of states): 2.1 min on 16 vCPUs (Intel Xeon)."]}}